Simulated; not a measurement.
{"defect": "a dangling bond on C, backed by three Si", "passivant": "N in place of the C", "place": "1.0 Å into the 4H-SiC from interface 2, the C face, (000-1), of 4H-SiC under Al₂O₃", "stack": "Al₂O₃ on 4H-SiC(0001)", "series": ["one dangling bond's passivants (at H169, a dangling bond on C, backed by three Si) in a stack of Al₂O₃ on 4H-SiC(0001), by the passivant", "N in place of the C on the dangling bonds in a stack of Al₂O₃ on 4H-SiC(0001)"], "model": "The clean cell has 285 atoms and is 11.1 × 11.1 Å in the plane. It repeats 12 Å of 4H-SiC and 12 Å of amorphous Al₂O₃, with no vacuum. The cell is a periodic stack of 12 Å of 4H-SiC(0001), at its own r²SCAN lattice in the plane, and 12 Å of amorphous Al₂O₃, of about 3.1 g/cm³. The channel's two faces have 13 Si–O, 7 C–Al, 6 C–O, 2 C–H and 2 Si–H bonds. The film has just enough oxygen to close every shell. The learned potentials NEP89 and PET-MAD melted the film and cooled it over about 90 ps, with restraints that kept the faces' chosen bonds, the layers and a small dipole, and kept it from crystallising. It was chosen from several such quenches for a clean gap and a weak field in the channel, in r²SCAN. r²SCAN made and undid 12 defects in it, to let it settle, and relaxed its atoms and its period. A real interface has many local structures, and this is only one model. The disorder of so small a cell leaves a built-in field of about 0.9 V/nm in the film, in HSE06, which shifts its levels with depth.", "method": "Plane-wave PAW DFT in our DFT code, with waves that fade out about a cutoff of 510 eV and end at 561, the one k-point (¼, ¼, ¼) and 0.01 eV of Gaussian smearing. The meta-GGA r²SCAN and the screened hybrid HSE06 each relaxed all the atoms, at a fixed lattice. The learned potential PET-MAD, which knows no charge, relaxed 12 starts of the bare defect and 17 with the passivant, and proposed their forms. Rough neutral single points, and then the relaxed states' orbitals, suggested which charges could be stable with the Fermi level between about -1.6 and 3.2 eV on HSE06's scale below. No charge past ±4 was tried, nor past ±2 in a cell that differs from the clean one only by an O atom or an added H. r²SCAN relaxed the likeliest forms, and any that were built by rule, with the charge +1, 0 or −1 when bare and +2, +1 or 0 with the passivant. HSE06 relaxed the lowest of them, and further starts. Each charge's lowest state was then solved again with a free spin and a search for lower electronic states. A charge counts only if it stays at the defect, and its periodic images are removed by this study's own solution of Komsa and Pasquarello's model for layered dielectrics. The single points are only of the charges that HSE06 holds. So small a cell can't show a shallow level. A layer's band edges are calculated apart, in the same functional on a k-mesh, and lined up by the potential at its inner atoms. They are the bulk material's, and lack a thin layer's confinement, though a monolayer's are those of the lone sheet. A crystal's have r²SCAN's shift from spin–orbit coupling, which nothing else has, and a glass's lie in the tails of its bands. No energy has vibrations or temperature.", "known_errors": "Against 10 measured activation energies of H₂'s reaction with dangling bonds and of the H's loss, with zero-point terms, HSE06 was 0.35 eV off on average (16% of their size). That missed our marks, but beat predicting no change between like cases. The others' mean misses were: HISS 0.36 eV (17%), r²SCAN 0.39 eV (18%). At the Si and Ge of a channel, its barriers counted from H₂ in the gas were on average 0.33 eV too low (21%), and its energies to free an H atom 0.48 eV too high (18%). Some of the measured barriers count from H₂ dissolved in the oxide, which could move that first error by 0.1 eV (6%) either way. Those are all in Si, SiGe, SiC or SiO₂, and no other material's, passivant's or step's energy was checked. r²SCAN's anharmonic X–H stretches were on average 2.6% from 12 measured ones, some of them on free surfaces. That failed our check, as it did no better between like cases than predicting no change. Against 10 measured levels of dangling bonds at Si and SiC under SiO₂, HSE06 was 0.58 eV off on average (28% of the gap). That failed our check, as it did no better between like cases than predicting no change. On Si its +1/0 levels were on average 0.31 eV too low (28%), and its 0/−1 levels 0.13 eV too high (12%). On SiC those of a C adatom over a second-layer C, which may not be the measured centre, were 2.01 eV too high (62%). On the hollow site, which was tried afterwards, its +1/0 level was 0.43 eV too low (13%), and its 0/−1 level 0.92 eV too high (28%). Against 46 measured levels of main-group defects in bulk crystals, placed in the middle of such stacks' channels, HSE06 gave a value for 43, and was 0.13 eV off on average (7% of the gap). That missed our marks, but beat predicting no change between like cases. Against 24 measured levels of transition metals placed likewise, HSE06 was 0.18 eV off on average (13% of the gap). That passed our check. Against 9 measured levels in insulators, which are less surely assigned, HSE06 gave a value for 7, and was 0.54 eV off on average (8% of the insulator's calculated gap), mostly too low. That missed our marks, but beat predicting no change between like cases. Against 36 measured valence offsets at insulators, HSE06 was 0.73 eV off on average (36% of their size), mostly too low. That missed our marks, but beat predicting no change between like cases. HSE06's isotropic hyperfine couplings were a median of 22% from 9 measured ones. That missed our marks, but beat predicting no change between like cases. This stack's HSE06 barrier for holes from 4H-SiC into amorphous Al₂O₃, at its (0001) face, is 0.25 eV (14%) under one laboratory's measurement. This stack's HSE06 barrier for electrons from 4H-SiC into amorphous Al₂O₃, at its (0001) face, is 0.89 eV (57%) under one laboratory's measurement. A 4×4 k-mesh moved r²SCAN's formation energies of seven defects by up to 0.03 eV (about 1%) in a stack on Si that is 12 Å wide, and a Si vacancy's by 0.18 eV (about 5%) in one of 11 Å. The search for forms had one round unless the method says two, and it can miss a lower one, above all in a glass. After one round, a harder search put some charge over 0.1 eV lower in r²SCAN in 18 of 70 random defects, by 0.55 eV on average (19% of those formation energies) and up to 1.3. After two, a third round did so in 8 of 50 others, by 0.47 eV on average (23% of those formation energies) and up to 1.0. A state with fewer than two unpaired electrons had our DFT code's light search for lower electronic states, and its standard one lowered none of 180 such states. In 139 defects, VASP's r²SCAN levels on the same structures differed by 0.02 eV on average (0.8% of the first layer's HSE06 gap). In 73 cases drawn at random, a wider search from another seed found a passivated form over 0.1 eV lower in r²SCAN for 21, by up to 3.44 eV (74% of its binding energy). In 69 cases, VASP's r²SCAN binding energy on the same structures differed by 0.03 eV on average (0.5%).", "notes": ["In HSE06 the conduction band of amorphous Al₂O₃ reaches into the gap of 4H-SiC, to 2.97 eV, so a level or a Fermi level over that lies in that band.", "Bare: At a level outside the gap of 4H-SiC, one of the two charges would in time give its carrier to those bands. It stays at the defect here, since this thin cell's gap is wider or its own atoms hold it.", "With the passivant: None of the other charges that were tried gave HSE06 a deep level in that range. This cell can't show a shallow level."], "conventions": "Edges, levels and orbitals count from each functional's own valence edge of 4H-SiC, where that layer comes nearest to the bare defect. A built-in field makes that edge vary with depth, which moves any energy that changes the charge. A binding energy is what it takes to remove the passivant, and a reaction energy is negative where passivation gives energy off. A solid element has its r²SCAN structure, a dense k-mesh, and no spin unless it's Cr, Mn, Fe, Co or Ni. An energy at an edge or at mid-gap has the Fermi level there in 4H-SiC, and each defect in its lowest held charge. Atoms keep their numbers in the clean stack, added ones follow those, and z runs across the layers. Each near atom is at its periodic image nearest the defect, so a bond may cross the cell's edge. An IAO charge is an atom's charge in our DFT code's intrinsic atomic orbitals.", "band_edges_eV": {"HSE06": {"4H-SiC": {"valence": 0.0, "conduction": 3.13}, "amorphous Al₂O₃": {"valence": -2.47, "conduction": 2.97}}, "HISS": {"4H-SiC": {"valence": 0.0, "conduction": 3.67}, "amorphous Al₂O₃": {"valence": -2.8, "conduction": 3.71}}, "TASK": {"4H-SiC": {"valence": 0.0, "conduction": 2.96}, "amorphous Al₂O₃": {"valence": -2.28, "conduction": 3.83}}, "r²SCAN": {"4H-SiC": {"valence": 0.0, "conduction": 2.6}, "amorphous Al₂O₃": {"valence": -2.03, "conduction": 2.34}}, "G₀W₀ from HSE06, in the bulk crystal, on HSE06's scale, with no like correction to the defect's levels": {"known_error": "G₀W₀'s edges aren't shown to be better than the hybrids'. It has no vertex terms or vibrations, its gap of Si is 1.41 eV, or 26% over the 1.12 measured at room temperature, and a start from r²SCAN made seven crystals' gaps 6 to 15% narrower.", "4H-SiC": {"valence": -0.68, "conduction": 3.01}}}, "reaction_energy_at_mid-gap_eV": {"exchanging atoms with N₂ molecules and graphite": {"HSE06": -3.07, "HISS": -3.3, "r²SCAN": -2.97}}, "effect on the gap of 4H-SiC": {"bare, it has a deep level in the gap; with the passivant, it is neutral across the gap": ["HSE06", "HISS", "r²SCAN"]}, "lowest_held_charges_as_the_Fermi_level_rises_through_that_gap": {"bare": {"HSE06": ["0", "−1"], "HISS": ["0", "−1"], "TASK": ["0", "−1"], "r²SCAN": ["0", "−1"]}, "passivated": {"HSE06": ["0"], "HISS": ["0"], "r²SCAN": ["0"]}}, "charge_transition_levels_eV": {"bare": {"+1/0": {"HSE06": -0.2, "HISS": -0.15, "TASK": -0.43}, "0/−1": {"HSE06": 1.39, "HISS": 1.82, "TASK": 0.92, "r²SCAN": 1.02}}, "passivated": "No deep level was found."}, "agreement_of_the_functionals": {"all_give_the_reaction_with_the_elements_one_sign": true, "all_give_one_effect_on_the_gap": true}, "bare_at_mid-gap_in_HSE06": [{"charge": "−1", "net_spin_moment_mu_B": 0, "atoms": [{"atom": "C5", "bonds_angstrom": {"Si17": 1.801, "Si22": 1.821, "Si21": 1.822}, "bond_angles_degrees": [108.6, 110.9, 111.4], "iao_charge": -1.16, "iao_charge_in_the_clean_stack": -0.98}], "largest_move_of_a_host_atom_angstrom": {"within 5 Å": 0.1, "beyond": 0.06}, "localised_orbitals": [{"eV": 0.89, "spin": "both", "filling": 1.0, "share_on_the_near_atoms": 0.85, "largest_shares": {"C5": 0.51}}], "included_correction_for_periodic_images_eV": 0.11}], "passivated_in_HSE06": [{"charge": "0", "net_spin_moment_mu_B": 0, "atoms": [{"atom": "N286", "bonds_angstrom": {"Si17": 1.769, "Si22": 1.793, "Si21": 1.796}, "bond_angles_degrees": [112.3, 114.6, 115.1], "iao_charge": -1.03}], "new_bonds_angstrom": {"Si17–N286": 1.77, "Si21–N286": 1.8, "Si22–N286": 1.79}, "largest_move_of_a_host_atom_angstrom": {"within 5 Å": 0.06, "beyond": 0.02}, "included_correction_for_periodic_images_eV": 0.0, "near_atoms_angstrom": {"N286": [0.0, 0.0, 0.0], "Si17": [-1.62, -0.44, 0.55], "Si22": [0.43, 1.69, 0.42], "Si21": [1.27, -1.22, 0.37], "C36": [1.3, -1.23, 2.29], "C37": [0.43, 1.74, 2.32], "C32": [-1.7, -0.47, 2.39], "C8": [-2.13, -2.12, -0.16], "C6": [-0.88, 2.88, -0.25], "C2": [-2.92, 0.8, -0.07], "C10": [2.13, 2.2, -0.22], "C9": [2.98, -0.72, -0.31], "C12": [0.83, -2.96, -0.25], "O167": [-2.76, 1.02, -1.52], "O283": [-0.95, 0.76, -3.09], "O171": [-2.19, -1.92, -1.66], "Al214": [-1.42, 2.26, -2.08]}}], "charges_tried_and_not_held_with_the_passivant": {"HSE06": {"+1": "a hole lay in the stack's own filled states, wholly or in part"}, "r²SCAN": {"+2": "a hole lay in the stack's own filled states, wholly or in part", "+1": "a hole lay in the stack's own filled states, wholly or in part"}}, "run_times": ["r²SCAN relaxation in our DFT code, 4 runs (284 to 285 atoms): 49 to 185 s each on 16 vCPUs (AMD EPYC, Intel Xeon).", "search of the defect's forms with the learned potential PET-MAD, 2 runs (284 atoms): 315 to 451 s each on 16 vCPUs (AMD EPYC).", "r²SCAN single point with a search for lower states in our DFT code, 4 runs (284 to 285 atoms): 80 to 573 s each on 16 vCPUs (AMD EPYC, Intel Xeon).", "r²SCAN rough single points on the proposed forms in our DFT code, 2 runs (284 atoms): 20 to 67 s each on 16 vCPUs (AMD EPYC).", "HSE06 relaxation in our DFT code, 4 runs (284 to 285 atoms): 221 to 566 s each on 16 vCPUs (AMD EPYC, Intel Xeon).", "HSE06 single point with a search for lower states in our DFT code, 4 runs (284 to 285 atoms): 27 to 38 s each on one H200.", "HISS single point with a search for lower states in our DFT code, 4 runs (284 to 285 atoms): 42 to 75 s each on one H200.", "TASK single point with a search for lower states in our DFT code, 4 runs (284 to 285 atoms): 85 to 354 s each on 16 vCPUs (AMD EPYC, Intel Xeon).", "r²SCAN relaxation in our DFT code, 4 runs (284 atoms): 14 to 21 s each on one H100.", "r²SCAN single point with a search for lower states in our DFT code (284 atoms): 12 s on one H100.", "HSE06 relaxation in our DFT code, 2 runs (284 atoms): 14 to 56 s each on one H100.", "HSE06 single point with a search for lower states in our DFT code (284 atoms): 32 s on one H100.", "HISS single point with a search for lower states in our DFT code (284 atoms): 76 s on one H100."]}